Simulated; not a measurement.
{"material": "amorphous Sn₆₈Ga₁₄Al₉In₉ oxide", "nominal_atomic_percent": {"Al": 3.17, "Ga": 4.93, "In": 3.17, "O": 64.79, "Sn": 23.94}, "how_its_cells_were_made": "The learned potential PET-MAD-S 1.6 cooled 6 melts of about 100 atoms (starting temperature 3200 to 3800 K) at 70 to 85 K/ps, with its pressure corrected to DFT's, to 45% of their starting temperature, and then to 300 K in a few ps. VASP, in r²SCAN+rVV10 without spin, then relaxed each glass's atoms and volume at 0 K. Springs kept the hot anions from pairing. So fast a quench leaves more disorder than a real glass has, and the composition may really crystallise or unmix.", "cell": "Number 2 of 6. One cell's values scatter about the glass's.", "atoms_in_the_cell": {"Al": 3, "Ga": 5, "In": 2, "O": 63, "Sn": 24}, "structure": {"method": "A learned potential's quench, last relaxed in r²SCAN+rVV10 by our DFT code.", "cubic_cell_side_angstrom": 10.631, "positions_angstrom": {"Al": [[9.85, 5.54, 9.42], [9.91, 3.63, 1.42], [8.71, 3.17, 5.49]], "Ga": [[8.41, 1.06, 2.96], [7.22, 8.51, 5.42], [9.34, 7.98, 8.0], [1.54, 7.0, 3.23], [1.8, 5.02, 0.51]], "In": [[4.34, 7.32, 0.68], [1.57, 10.51, 6.98]], "O": [[6.12, 5.46, 10.06], [10.58, 3.45, 5.77], [1.1, 0.91, 10.15], [1.29, 1.3, 2.55], [5.46, 8.99, 1.42], [6.35, 0.71, 0.92], [3.6, 3.34, 1.57], [5.06, 5.78, 1.93], [8.68, 2.43, 7.09], [2.67, 8.43, 6.46], [0.59, 6.3, 4.8], [4.45, 1.48, 3.78], [6.22, 4.99, 7.12], [8.92, 4.74, 0.47], [0.4, 9.4, 1.15], [3.08, 8.2, 9.69], [7.81, 7.61, 6.93], [6.96, 3.02, 5.01], [2.45, 7.96, 1.62], [9.51, 10.22, 3.08], [10.27, 4.05, 3.09], [3.33, 0.24, 1.29], [3.19, 6.68, 4.16], [6.83, 0.42, 3.57], [8.47, 6.64, 9.18], [5.64, 9.58, 5.43], [6.07, 7.08, 4.72], [7.63, 5.36, 3.18], [10.4, 0.62, 7.91], [3.43, 10.62, 7.79], [4.51, 2.42, 6.62], [9.26, 1.93, 4.3], [8.75, 7.98, 4.21], [2.34, 3.47, 4.3], [4.64, 4.43, 4.79], [10.31, 6.86, 2.37], [0.81, 0.51, 5.15], [10.57, 6.48, 7.89], [5.0, 7.5, 7.16], [7.69, 7.54, 1.15], [8.38, 10.13, 5.83], [2.54, 5.34, 7.01], [8.91, 2.13, 1.5], [8.26, 9.54, 8.79], [0.08, 8.86, 9.22], [0.06, 8.7, 6.6], [8.57, 9.91, 0.72], [8.57, 1.35, 9.53], [1.03, 8.76, 3.83], [1.94, 2.28, 7.18], [8.55, 4.99, 5.51], [3.52, 2.47, 9.77], [2.0, 5.44, 2.28], [3.71, 9.48, 3.58], [6.33, 0.88, 7.12], [0.59, 6.23, 10.45], [6.02, 2.76, 9.35], [6.39, 3.6, 1.24], [10.33, 3.94, 9.03], [0.91, 3.43, 0.72], [5.79, 7.92, 9.6], [5.41, 10.38, 9.29], [3.38, 5.44, 10.33]], "Sn": [[0.62, 2.41, 4.15], [6.62, 6.51, 8.26], [6.78, 9.44, 10.55], [1.31, 8.07, 10.55], [0.04, 2.69, 7.64], [6.51, 5.1, 5.15], [7.35, 2.25, 0.16], [9.47, 5.8, 3.93], [3.07, 3.69, 6.15], [1.99, 9.95, 2.56], [7.16, 5.57, 1.24], [4.77, 3.98, 10.58], [3.66, 4.76, 3.12], [8.24, 0.54, 7.57], [4.34, 8.91, 8.32], [4.29, 8.09, 5.1], [5.06, 0.07, 2.47], [9.18, 8.49, 2.09], [4.74, 1.48, 8.41], [10.02, 10.59, 10.04], [10.09, 9.58, 4.9], [1.34, 6.86, 6.56], [2.28, 1.91, 0.75], [5.8, 1.36, 5.21]]}}, "density": {"method": "The volume that VASP's r²SCAN+rVV10 gave after the learned potential's quench.", "known_error": "It was 4% from the measured density (root mean square) in 45 oxide glasses and dense films.", "g_per_cm3": 6.24}, "thermal_conductivity": {"method": "Calculated by the harmonic theory of Allen and Feldman, in r²SCAN+rVV10 without spin, by our plane-wave PAW DFT code. That relaxed the cell's atoms again at its volume, to 0.003 eV/Å, and found its force constants by perturbation theory, at 500 eV and Γ. They were interpolated to 4×4×4 wavevectors, with the long-ranged forces of the Born charges. A mode's diffusivity sums its couplings to the others by the heat flux, and we gave that sum's delta function a Gaussian's standard deviation of 1.2 meV, which is four spacings of the lower half of the modes. The modes have Bose–Einstein statistics, and the structure is frozen at every temperature. Anharmonicity, the long free paths of sound waves, any electrons' heat and a film's interfaces are left out.", "known_error": "It usually reads low, and it failed its check on films. For about 55 bulk oxide glasses at room temperature, it gave a median 0.8 of the measured value, and 0.65 to 1.1 for eight in ten. About a quarter of those were measured as diffusivities, which we multiplied by our own heat capacities. For 19 oxide and nitride films the median was 0.8 too, but that range was 0.5 to 1.6, and it predicted the changes between one laboratory's films no better than assuming none. In–Zn and In–Ga–Zn oxides read 0.45 to 0.75, and no oxide of Hf or Zr could be checked. Other temperatures are nearly unchecked, and the cold values can be much lower still, as Si₃N₄'s was at 100 K.", "at_300_k_w_per_m_k": 0.817, "along_x_y_and_z_at_300_k_w_per_m_k": [0.924, 0.781, 0.746], "by_temperature_w_per_m_k": {"100 K": 0.431, "150 K": 0.582, "200 K": 0.688, "250 K": 0.764, "300 K": 0.817, "400 K": 0.883, "500 K": 0.92, "600 K": 0.942}}, "dielectric_response": {"method": "Perturbation theory in r²SCAN+rVV10 by our DFT code, on a shifted 2×2×2 mesh, with the ions' part from the harmonic modes at Γ. One soft mode can dominate that part in a cell.", "known_error": "These weren't themselves checked against measurements. In 356 oxide cells both constants were a median 2% above those of a method in VASP, whose static constant erred by about 25% against measured oxides. That one was 1.6 to 1.8 times too high for five of nine films with much La or Zr, and only 0.4 to 0.6 of the four highest measured constants, those of Nb₂O₅, SrTa₂O₆, LaLuO₃ and a bismuth borate.", "electronic_dielectric_constant": 4.1, "static_dielectric_constant": 14.0, "mean_born_charges_e": {"Al": 3.03, "Ga": 3.08, "In": 3.4, "O": -2.06, "Sn": 4.09}}, "run_times": ["r²SCAN+rVV10 relaxation, perturbation theory with a field and Allen–Feldman sums in our DFT code (97 atoms): 580 s on 16 vCPUs (AMD EPYC)."]}